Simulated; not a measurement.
{"defect": "interstitial O", "place": "1.0 Å into the Ge from interface 1, the upper (001) face of Ge under HfO₂", "stack": "HfO₂ on Ge(001)", "series": ["interstitial O in a stack of HfO₂ on Ge(001), by its depth at interface 1, the upper (001) face of Ge under HfO₂"], "model": "The clean cell has 215 atoms and is 11.4 × 11.4 Å in the plane. It repeats 15 Å of Ge and 13 Å of amorphous HfO₂, with no vacuum. The cell is a periodic stack of 15 Å of Ge(001), at its own r²SCAN lattice in the plane, and 13 Å of amorphous HfO₂, of about 10.0 g/cm³. The channel's two faces have 24 Ge–O and 4 Ge–H bonds, and 2 Ge–Ge between their own atoms. The film has just enough oxygen to close every shell. The learned potentials NEP89 and PET-MAD melted the film and cooled it over about 160 ps, with restraints that kept the faces' chosen bonds, the layers and a small dipole, and kept it from crystallising. It was chosen from several such quenches for a clean gap and a weak field in the channel, in r²SCAN. r²SCAN made and undid 12 defects in it, to let it settle, and relaxed its atoms and its period. A real interface has many local structures, and this is only one model.", "method": "Plane-wave PAW DFT in our DFT code, with waves that fade out about a cutoff of 510 eV and end at 561, the one k-point (¼, ¼, ¼) and 0.01 eV of Gaussian smearing. The meta-GGA r²SCAN and the screened hybrid HSE06 each relaxed all the atoms, at a fixed lattice. The learned potential PET-MAD, which knows no charge, relaxed 68 starts near this site and proposed 32 forms. Rough neutral single points, and then the relaxed states' orbitals, suggested which charges could be stable with the Fermi level between about -0.3 and 1.1 eV on HSE06's scale below. No charge past ±4 was tried, nor past ±2 in a cell that differs from the clean one only by an O atom or an added H. r²SCAN relaxed the likeliest forms, and some that were built by rule, with the charge +1, 0, −1 or −2. In each charge that it held, it also relaxed any new form among the lowest two that another learned potential found from those forms and 32 or more distortions. That search had two rounds, whose starts and forms are counted together, repeats included. The second had more and other distortions, and handed up to twice as many forms to r²SCAN. HSE06 relaxed the lowest of them and further starts, with the charge +1, 0, −1 or −2. Each charge's lowest state was then solved again, in every functional, with a free spin and a search for lower electronic states. A charge counts only if it stays at the defect. Its periodic images are removed by this study's own solution of Komsa and Pasquarello's model, with a Gaussian charge and a fitted dipole between layers of calculated permittivity, lined up at the far atoms. As a check, HSE06 relaxed each state again in a cell of twice the area, without that search. A layer's band edges are calculated apart, in the same functional on a k-mesh, and lined up by the potential at its inner atoms. They are the bulk material's, and lack a thin layer's confinement, though a monolayer's are those of the lone sheet. A crystal's have r²SCAN's shift from spin–orbit coupling, which nothing else has, and a glass's lie in the tails of its bands. No energy has vibrations or temperature.", "known_errors": "Against 10 measured levels of dangling bonds at Si and SiC under SiO₂, HSE06 was 0.58 eV off on average (28% of the gap). That failed our check, as it did no better between like cases than predicting no change. On Si its +1/0 levels were on average 0.31 eV too low (28%), and its 0/−1 levels 0.13 eV too high (12%). On SiC those of a C adatom over a second-layer C, which may not be the measured centre, were 2.01 eV too high (62%). Against 46 measured levels of main-group defects in bulk crystals, placed in the middle of such stacks' channels, HSE06 gave a value for 43, and was 0.13 eV off on average (7% of the gap). That missed our marks, but beat predicting no change between like cases. Against 24 measured levels of transition metals placed likewise, HSE06 was 0.18 eV off on average (13% of the gap). That passed our check. Against 9 measured levels in insulators, which are less surely assigned, HSE06 gave a value for 7, and was 0.54 eV off on average (8% of the insulator's calculated gap), mostly too low. That missed our marks, but beat predicting no change between like cases. Against 36 measured valence offsets at insulators, HSE06 was 0.73 eV off on average (36% of their size), mostly too low. That missed our marks, but beat predicting no change between like cases. HSE06's isotropic hyperfine couplings were a median of 22% from 9 measured ones. That missed our marks, but beat predicting no change between like cases. This stack's HSE06 barrier for holes from Ge into amorphous HfO₂, as a mean over its interfaces, is 0.86 eV (32%) under the median of 6 laboratories' measurements, which span 0.6 eV. This stack's HSE06 barrier for electrons from Ge into amorphous HfO₂, as a mean over its interfaces, is 1.05 eV (53%) over the median of 3 laboratories' measurements. A 4×4 k-mesh moved r²SCAN's formation energies of seven defects by up to 0.03 eV (about 1%) in a stack on Si that is 12 Å wide, and a Si vacancy's by 0.18 eV (about 5%) in one of 11 Å. The search for forms had one round unless the method says two, and it can miss a lower one, above all in a glass. After one round, a harder search put some charge over 0.1 eV lower in r²SCAN in 18 of 70 random defects, by 0.55 eV on average (19% of those formation energies) and up to 1.3. After two, a third round did so in 8 of 50 others, by 0.47 eV on average (23% of those formation energies) and up to 1.0. A state with fewer than two unpaired electrons had our DFT code's light search for lower electronic states, and its standard one lowered none of 180 such states. In 139 defects, VASP's r²SCAN levels on the same structures differed by 0.02 eV on average (0.8% of the first layer's HSE06 gap).", "notes": ["None of the other charges that were tried gave HSE06 a deep level in that range. This cell can't show a shallow level.", "In the cell of twice the area, the stack rearranged far from the defect in charge 0, so that gives no check."], "conventions": "Edges, levels and orbitals count from each functional's own valence edge of Ge, where that layer comes nearest to the defect. A formation energy has the Fermi level there, and exchanges atoms with O₂ molecules. Atoms keep their numbers in the clean stack. The near atoms' places count from the defect's centre, with z across the layers. Each is at its periodic image nearest that, so a bond may cross the cell's edge. An IAO charge is an atom's charge in our DFT code's intrinsic atomic orbitals.", "band_edges_eV": {"HSE06": {"Ge": {"valence": 0.0, "conduction": 0.67}, "amorphous HfO₂": {"valence": -1.88, "conduction": 3.68}}, "HISS": {"Ge": {"valence": 0.0, "conduction": 0.93}, "amorphous HfO₂": {"valence": -2.19, "conduction": 4.17}}, "TASK": {"Ge": {"valence": 0.0, "conduction": 0.73}, "amorphous HfO₂": {"valence": -1.45, "conduction": 3.86}}, "r²SCAN": {"Ge": {"valence": 0.0, "conduction": 0.26}, "amorphous HfO₂": {"valence": -1.34, "conduction": 3.1}}, "G₀W₀ from HSE06, in the bulk crystal, on HSE06's scale, with no like correction to the defect's levels": {"known_error": "G₀W₀'s edges aren't shown to be better than the hybrids'.", "Ge": {"valence": -0.51, "conduction": 0.27}}}, "lowest held charges as the Fermi level rises through the gap of Ge": {"HSE06": ["0"], "HISS": ["0"], "TASK": ["0"], "r²SCAN": ["0"]}, "charge_states": [{"charge": "0", "formation_energy_eV": {"HSE06": -2.37, "HISS": -2.68, "r²SCAN": -2.45}, "in_HSE06": {"net_spin_moment_mu_B": 0, "atoms": [{"atom": "O216", "bonds_angstrom": {"Ge78": 1.749, "Ge81": 1.755}, "bond_angles_degrees": [148.1], "iao_charge": -0.84}, {"atom": "Ge78", "bonds_angstrom": {"O216": 1.749, "Ge86": 2.437, "Ge65": 2.445, "Ge70": 2.449}, "bond_angles_degrees": [99.5, 99.7, 108.4, 108.5, 112.8, 128.3], "iao_charge": 0.45, "iao_charge_in_the_clean_stack": -0.1}, {"atom": "Ge81", "bonds_angstrom": {"O92": 1.725, "O216": 1.755, "O89": 1.833, "Ge75": 2.471}, "bond_angles_degrees": [91.8, 100.2, 107.9, 113.7, 114.4, 126.7], "iao_charge": 1.26, "iao_charge_in_the_clean_stack": 0.92}, {"atom": "O93", "bonds_angstrom": {"Ge82": 1.712, "Hf214": 2.063}, "bond_angles_degrees": [140.2], "iao_charge": -0.8, "iao_charge_in_the_clean_stack": -0.8}, {"atom": "Hf137", "bonds_angstrom": {"O172": 2.007, "O167": 2.018, "O186": 2.028, "O211": 2.04, "O115": 2.118, "O89": 2.501}, "iao_charge": 1.53, "iao_charge_in_the_clean_stack": 1.56}, {"atom": "Hf119", "bonds_angstrom": {"O159": 1.993, "O195": 2.007, "O192": 2.012, "O151": 2.032, "O204": 2.074}, "iao_charge": 1.54, "iao_charge_in_the_clean_stack": 1.56}, {"atom": "O125", "bonds_angstrom": {"Hf153": 2.086, "Hf122": 2.137, "Hf202": 2.347, "Hf166": 2.454}, "bond_angles_degrees": [87.7, 91.9, 92.2, 102.5, 136.1, 159.0], "iao_charge": -0.78, "iao_charge_in_the_clean_stack": -0.79}, {"atom": "O190", "bonds_angstrom": {"Hf177": 2.058, "Hf134": 2.091, "Hf166": 2.099}, "bond_angles_degrees": [108.3, 111.7, 133.8], "iao_charge": -0.77, "iao_charge_in_the_clean_stack": -0.81}], "new_bonds_angstrom": {"Ge78–O216": 1.75, "Ge81–O216": 1.76, "O103–Hf199": 2.78, "O125–Hf202": 2.35, "Hf131–O198": 2.25}, "broken_bonds_angstrom": {"Ge78–Ge81": 3.37, "O93–Hf137": 3.33, "Hf119–O125": 3.0, "Hf119–O190": 3.39, "Hf128–O196": 3.02, "O150–Hf202": 2.9, "O151–Hf177": 2.92, "Hf153–O198": 2.99}, "largest_move_of_a_host_atom_angstrom": {"within 5 Å": 0.45, "beyond": 0.68}, "included_correction_for_periodic_images_eV": 0.0, "near_atoms_angstrom": {"O216": [0.0, 0.0, 0.0], "Ge78": [-0.78, 1.18, -1.03], "Ge81": [1.38, -0.42, 1.0], "O92": [0.56, -0.98, 2.42], "O89": [2.43, 1.0, 1.48], "Ge75": [2.36, -1.82, -0.79], "Ge70": [-2.12, -0.32, -2.43], "Ge86": [-1.55, 3.02, 0.37], "Ge65": [0.79, 2.38, -2.46], "O97": [-1.96, 2.69, 2.03], "Ge67": [0.78, -3.21, -2.16], "Ge88": [-2.36, -3.32, 0.35], "Ge82": [3.46, 2.17, 0.47], "O169": [-2.26, 0.15, 3.43], "Ge79": [-3.53, -1.8, -1.13], "Ge64": [-0.64, -1.82, -3.69], "O99": [-2.48, -2.91, 2.06], "Hf177": [1.33, -2.21, 3.87], "O172": [3.07, -1.14, 3.31], "Hf122": [-0.77, 1.15, 4.55], "O115": [1.33, 0.89, 4.56], "Hf137": [3.31, 0.79, 3.81], "O151": [-0.75, -0.72, 5.27], "O93": [4.69, 2.75, 1.51], "O211": [3.23, 2.82, 3.72], "O186": [5.2, 0.29, 3.29], "O190": [1.76, -1.49, 5.75], "O195": [-2.96, -1.63, 5.91], "O125": [-0.53, 1.45, 6.65], "Hf166": [1.7, 0.41, 6.63], "O167": [3.71, 0.66, 5.79], "Hf214": [4.94, 3.99, 3.13], "Hf119": [-1.35, -1.41, 7.09], "Hf202": [-1.39, 3.61, 6.34], "Hf134": [3.29, -2.67, 6.57], "O204": [0.28, -0.59, 8.06], "O159": [-1.16, -3.24, 7.83], "O192": [-2.33, -0.16, 8.32], "Hf153": [-1.0, 1.46, 8.68]}}, "higher_forms_without_the_electronic_search": {"r²SCAN": [{"eV_higher": 0.6, "net_spin_moment_mu_B": 0, "new_bonds_angstrom": {"Ge59–O216": 1.78, "Ge67–O216": 1.77, "O103–Hf199": 2.57, "Hf131–O198": 2.31, "Hf162–O178": 2.66, "Hf166–O173": 2.46}, "broken_bonds_angstrom": {"Ge59–Ge67": 3.36, "O93–Hf137": 3.33, "O102–Hf162": 2.84, "Hf153–O198": 3.01, "O176–Hf199": 2.87}}, {"eV_higher": 0.7, "net_spin_moment_mu_B": 0, "new_bonds_angstrom": {"Ge64–O216": 1.76, "Ge67–O216": 1.77}, "broken_bonds_angstrom": {"Ge64–Ge67": 3.4}}, {"eV_higher": 0.84, "net_spin_moment_mu_B": 0, "new_bonds_angstrom": {"Ge60–O216": 1.78, "Ge66–O216": 1.78, "O125–Hf202": 2.37, "Hf131–O198": 2.27}, "broken_bonds_angstrom": {"Ge60–Ge66": 3.28, "O93–Hf137": 3.08, "Hf119–O125": 2.96, "Hf119–O148": 3.08, "Hf119–O190": 3.18, "Hf128–O196": 2.9, "O150–Hf202": 2.88, "Hf153–O198": 2.96}}]}}], "to_add_to_HSE06's_formation_energies_eV": {"with O from amorphous HfO₂ that is in equilibrium with the element Hf": 5.2}, "HSE06's levels beyond that range, without the electronic search, eV": {"0/−1": 2.75, "0/−2": 1.72}, "charges_tried_and_not_held": {"HSE06": {"+1": "a hole lay in the stack's own filled states, wholly or in part"}, "r²SCAN": {"+1": "a hole lay in the stack's own filled states, wholly or in part"}}, "agreement_of_the_functionals": {"formation_energies_of_one_sign": "1 of 1"}, "run_times": ["r²SCAN relaxation in our DFT code (215 atoms): 202 s on 16 vCPUs (AMD EPYC).", "search of the defect's forms with the learned potential PET-MAD, 2 runs (216 atoms): 265 to 419 s each on 16 vCPUs (AMD EPYC).", "r²SCAN single point with a search for lower states in our DFT code (215 atoms): 225 s on 32 vCPUs (AMD EPYC).", "r²SCAN rough single points on the proposed forms in our DFT code, 5 runs (216 atoms): 240 to 541 s each on 16 vCPUs (AMD EPYC 9755, Intel Xeon 6975P-C, Intel Xeon Platinum 8375C).", "r²SCAN relaxation in our DFT code, 30 runs (215 to 216 atoms): 14 to 47 s each on one H100.", "relaxations with a learned potential, and not DFT, 6 runs (216 atoms): 5 to 17 s each on one shared H100.", "r²SCAN single point with a search for lower states in our DFT code, 3 runs (216 atoms): 19 to 21 s each on one H100.", "HSE06 relaxation in our DFT code (215 atoms): 27 s on one H200.", "HSE06 single point with a search for lower states in our DFT code (215 atoms): 64 s on one H200.", "HSE06 relaxation in our DFT code, 6 runs (216 to 431 atoms): 28 to 119 s each on one H100.", "HSE06 single point with a search for lower states in our DFT code (216 atoms): 68 s on one H100.", "HISS single point with a search for lower states in our DFT code (216 atoms): 87 s on one H100.", "HISS single point with a search for lower states in our DFT code (215 atoms): 97 s on one H200.", "TASK single point with a search for lower states in our DFT code (216 atoms): 19 s on one H100.", "TASK single point with a search for lower states in our DFT code (215 atoms): 187 s on 32 vCPUs (AMD EPYC)."]}